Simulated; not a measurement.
{"formula": "Mg2Si2AsP3", "space_group": "C2", "property": "point defect", "of": {"defect": "P on As's site"}, "method": {"name": "r²SCAN supercell at one k-point, searched from several starting structures in PBEsol, corrected for its size, and set against HSE06's band edges", "program": "VASP 6.6.1, with our DFT code for the band edges and the permittivity, and pydefect 0.10.1 for the correction", "known_error": "This sort of defect wasn't checked systematically, but donors' levels deeper than 0.1 eV were 0.4 eV from measured ones on average, and anion vacancies' 0.6 eV; formation energies were 0.5 eV off for Schottky and Frenkel pairs, nearly all in halides, and a like calculation of neutral oxygen vacancies was 0.8 eV off."}, "notes": ["Charges from +2 to −2 were calculated, in a supercell of 48 atoms whose images lie 10.5 Å apart. There, at one mean-value k-point, away from Γ, VASP relaxed 14 defect structures with PBEsol, and then, with r²SCAN, the best at each charge that the defect held. A relaxation stops, often at its first step in the second functional, once it is predicted to gain under 4 meV more in the first or 8 meV in the second, and that gain is counted. One that runs out of steps may have up to 50 meV left. The size correction (after Kumagai and Oba) uses a static permittivity of 10.2 to 10.6 by axis.", "An electron that might trap itself beside it wasn't sought. Only the nearest neighbours are listed, so longer bonds may be left out.", "The remaining notes are on the crystal's structure and ground state.", "The gap in r²SCAN is typically 20 to 30% too narrow, by our tests."], "structure": {"cell": {"a": 11.771, "b": 5.752, "c": 5.788, "beta": 118.86}, "sites": [["Mg", "4c", 0.129, 0, 0.8723], ["Si", "4c", 0.127, 0.512, 0.3821], ["As", "2a", 0, 0.2937, 0], ["P", "2b", 0, 0.7171, 0.5], ["P", "4c", 0.2502, 0.2594, 0.7063]], "relaxed_in": "r²SCAN", "starting_structure": "a calculated one from the Open Quantum Materials Database"}, "values": {"host_band_gap_eV": 1.93, "stable_charges": [0], "transition_levels": [], "formation_energy_with_fermi_level_at_valence_band_top_eV": {"+2": 0.69, "0": 0.01}, "formation_energy_with_fermi_level_in_mid_gap_eV": 0.01, "growth_for_these_energies": {"favours_the_defect": "most", "chemical_potentials_from_elements_at_0_K_eV": {"P": -0.26, "As": -0.04}, "in_equilibrium_with": ["solid MgSiP₂ from the Materials Project"]}}, "ground_state": {"method": "r²SCAN", "program": "our DFT code", "energy_above_hull_meV_per_atom": 3, "magnetic_order": "none"}, "notes_on_the_results": {"notes": ["Aligned by the mean electrostatic potential, HSE06's valence-band top lies 0.29 eV below r²SCAN's, and its conduction-band bottom 0.07 eV above r²SCAN's, whose gap is 1.58 eV with the supercell's settings. Unless it is said below, a deep level stays put while those edges move, so its depth changes by that edge's shift.", "The defect is neutral at every Fermi level, with no level in the gap. No positive state was found to be stable in the gap (though the crossing (+2/0) lies only 0.34 eV inside the valence band).", "At a charge of 0, it has 2 Si at 2.26 Å and 2 Mg at 2.56 Å, where As had 2 Si at 2.35 Å and 2 Mg at 2.61 Å.", "At a charge of +2 it or the atoms near it can rearrange, but the best such structure that was found misses being stable by 0.69 eV where it comes nearest: it has 2 Si at 2.20 to 2.25 Å and 2 Mg at 2.56 Å, where As had 2 Si at 2.35 Å and 2 Mg at 2.61 Å, and 2 P atoms have moved 0.8 Å off their sites.", "These energies put the crystal 3 meV per atom above its competing phases of other formulas, which is within the functional's error, so it is taken as level with them, which narrows the chemical potentials' range or fixes them."]}, "run_times": {"this_property": ["Our DFT code, r²SCAN single point (8 atoms, 60 k-points): 11 s on 4 vCPUs (AMD EPYC).", "Our DFT code, HSE06 single point with band energies (8 atoms, 60 k-points, bands at 4 k-points): 62 s on 16 vCPUs (AMD EPYC).", "Our DFT code, r²SCAN single point with band energies (8 atoms, 5×5×5 k-mesh, bands at 4 k-points): 10 s on 4 vCPUs (AMD EPYC).", "Our DFT code, r²SCAN DFPT Γ-point phonons, permittivity and Born charges with their ground state (8 atoms, 96 k-points, further k-points of its own for the field's response): 38 s on 16 vCPUs (AMD EPYC).", "pydefect, finite-size charge corrections, 14 runs: 2 to 3 s each on 4 vCPUs (AMD EPYC), summing to 40 s.", "Its runs, timed or not, include those on the perfect crystal, and any on an element, but not those behind its hull of competing phases."]}}